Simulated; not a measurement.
{"formula": "CdTeAt", "space_group": "C2/m", "property": "relaxed structure and formation energy", "method": {"name": "r²SCAN+rVV10", "program": "our DFT code", "known_error": "On layered crystals in our tests, it missed measured formation enthalpies by 0.08 eV per atom and volumes by 1.9% on average."}, "notes": ["A learned potential took the relaxation's first steps, and DFT finished it. No distortion of lower symmetry was looked for, except any that an order of spins or orbitals brings, so the crystal may be unstable against one.", "The values with spin–orbit coupling rest on a further run, with no atom moved. All the others leave it out. In our tests on six compounds, our DFT code and VASP differed by 0.01 eV per atom on average in the coupling's effect on the formation energy.", "The hull is built from a list of measured and predicted phases of these elements, in the same method. Most of those were relaxed by a learned potential and then loosely by DFT, which in a few left the potential's cell as it was.", "Our list of phases has no other structure of this formula, so none was compared.", "Nearly all the compounds of At from which the hull is built are copies of like elements' compounds, so a missing competing phase is likelier than usual.", "Spin–orbit coupling, left out unless a result names it, is strong in At. In our r²SCAN tests it raised four astatides' formation energies by 0.2 eV per At atom, lowered KAtF₄'s by as much, and narrowed the astatides' gaps by up to 0.9 eV.", "Astatine has no stable isotope, so this crystal is radioactive.", "Without spin–orbit coupling, a narrow gap in r²SCAN+rVV10 of a compound of Sb, Te, Hg or Tl can be too wide as well as too narrow.", "With spin–orbit coupling a gap in r²SCAN+rVV10 is usually too narrow, so it needn't be nearer the real one than the gap without."], "structure": {"cell": {"a": 13.095, "b": 4.491, "c": 7.891, "beta": 97.1}, "sites": [["Cd", "4i", 0.0644, 0, 0.2861], ["Te", "4i", 0.3993, 0, 0.9153], ["At", "4i", 0.1524, 0, 0.6442]], "relaxed_in": "r²SCAN+rVV10", "before_relaxation": {"source": "a guess, made by putting other elements into another crystal's structure, with its cell estimated from like compounds, by learned potentials and a fit to DFT's volumes", "space_group": "C2/m", "cell": {"a": 13.386, "b": 4.554, "c": 7.997, "beta": 98.98}, "sites": [["Cd", "4i", 0.0574, 0, 0.279], ["Te", "4i", 0.4008, 0, 0.9073], ["At", "4i", 0.1517, 0, 0.6393]]}}, "values": {"formation_energy_eV_per_atom": -0.402, "energy_above_hull_meV_per_atom": 30, "band_gap_eV": 1.12, "gap_is_direct": false, "least_direct_gap_eV": 1.39, "density_g_per_cm3": 6.49, "volume_Å3_per_atom": 38.37, "magnetic_order": "none", "formation_energy_with_spin_orbit_eV_per_atom": -0.35, "band_gap_with_spin_orbit_eV": 0.96, "least_direct_gap_with_spin_orbit_eV": 1.07, "dimensions_of_bonding": 2, "is_polar": false, "nearest_neighbours_Å": {"Te–Te": 2.81, "Cd–Te": 2.83, "Cd–At": 2.92}, "neighbours": {"Cd": "2 Te at 2.83 Å and 2 At at 2.92 and 2.96 Å [CdTe₂At₂ tetrahedron, angles 95 to 118°]", "Te": "1 Te at 2.81 Å and 2 Cd at 2.83 Å", "At": "2 Cd at 2.92 and 2.96 Å (85° apart)"}, "shortest_distances_of_other_pairs_Å": {"Cd–Cd": 3.96}, "lowest_mixture_of_other_formulas": [{"formula": "CdAt2", "space_group": "R-3m", "share_of_atoms": 0.5, "formation_energy_eV_per_atom": -0.52, "structure_is_by_analogy": true}, {"formula": "CdTe", "space_group": "F-43m", "share_of_atoms": 0.333, "formation_energy_eV_per_atom": -0.517, "structure_is_from": "the Materials Project"}, {"formula": "Te", "share_of_atoms": 0.167}], "energy_above_that_mixture_meV_per_atom": 30}, "notes_on_the_results": {"notes": ["The strongest bonds, judged by their lengths, form layers, and the shortest contact between those is Te–At at 3.65 Å.", "The formation energy is relative to hcp Cd, trigonal Te and solid At₂ (a calculated form, as the solid has never been made).", "The relaxed crystal is itself among the listed phases, one built by analogy with a form of CdTeI.", "No moments survive from a start with parallel spins.", "The band gap is indirect, from the zone-boundary point k = (1, 0, −0.5) to a point near k = (0.47, 0, 0.15). The least direct gap lies at a point near k = (0.49, 0, 0.12). Here k is in the reciprocal axes of the conventional cell.", "Spin–orbit coupling changes the gap by at most a third, and on average narrows the direct gaps by under a third of the least one, so the bands are taken not to be inverted by it."]}, "run_times": {"relaxation_and_ground_state": ["The learned potential PET-MAD, first guess at the structure, which DFT may not use (6 atoms): 17 s on 4 vCPUs (AMD EPYC).", "Our DFT code, r²SCAN+rVV10 single point, 2 runs (6 atoms): 20 s (30 k-points) and 44 s (45 k-points, spin-polarised) on 4 vCPUs (Intel Xeon).", "Our DFT code, r²SCAN+rVV10 relaxation (6 atoms, 45 k-points, 21 steps): 8.3 min on 4 vCPUs (Intel Xeon).", "Our DFT code, r²SCAN+rVV10 relaxation (6 atoms, 200 k-points, 9 steps): 91 s on 16 vCPUs (Intel Xeon).", "Our DFT code, r²SCAN+rVV10 single point with band energies (6 atoms, 45 k-points, bands at 104 k-points): 15 s on 16 vCPUs (Intel Xeon).", "Our DFT code, r²SCAN+rVV10 single point with band energies, 3 runs (6 atoms, 45 k-points): from 21 s (bands at 11 k-points) to 27 s (bands at 28 k-points) on 4 vCPUs (Intel Xeon), summing to 71 s.", "Our DFT code, r²SCAN+rVV10+SOC single point with band energies, 2 runs (6 atoms, 30 k-points): 44 s (bands at 11 k-points) and 7.5 min (with a search for the band edges over many further k-points) on 16 vCPUs (Intel Xeon).", "Together these used 3.4 vCPU-hours."]}}